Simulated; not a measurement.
{"property": "core-level binding energies and their shifts (XPS)", "surface": "amorphous SiO₂ with 4.1 Si–CH₃ per nm²", "species": "Hf(OMe)4 (tetramethoxohafnium), adsorbed whole. Its Hf is bonded to 1 O of the surface; 1 of its O is bonded to 1 Si of the surface.", "structure_from": "r²SCAN+rVV10 in our DFT code relaxed it, after a search with a learned potential. It's the lowest structure found in which the adsorbate stays whole, and its reactions, which may lead lower, weren't searched for. In that functional it lies at -1.03 eV from the clean slab and the free adsorbate.", "series": ["Core levels after adsorption of compounds of Hf on amorphous SiO₂ with 4.1 Si–CH₃ per nm², changing the ligands", "Core levels after adsorption of Hf(OMe)4 on the metals, nitrides and oxides that meet in selective deposition, changing the surface", "Core levels after adsorption of Hf(OMe)4 on amorphous SiO₂, changing how the surface is ended"], "slab": "The slab was cut from a glass that the learned potential PET-MAD-S 1.6 quenched from the melt, and that r²SCAN+rVV10 relaxed to zero stress. Its lower part is held, and the cut bonds there are capped with H or OH. That potential chose which silanols to condense, and annealed the top, and r²SCAN+rVV10 then chose among several forms. CH₃ took the place of every silanol's OH, and one Si bears two. Here its cell has 58 O, 29 Si, 36 H, 10 C and Hf in all, on 1.45 nm², which makes 0.69 of the added species per nm². This is one patch of 1.5 nm² of one glass, whose sites differ from each other and from other patches'. It has strained small rings, and hollows about 5 Å deep. Its CH₃ are crowded, so taking one off can also release strain.", "definition": "A binding energy is the energy that takes one electron out of that atom's core shell, with the other electrons relaxed and the nuclei held, as in the main line of an X-ray photoelectron spectrum (XPS). It counts from the clean face's vacuum level, with the substrate's own lines held where they are on the clean face, as spectra are aligned in practice. A measured spectrum counts from the sample's Fermi level, and so lies several eV lower, so it's the distances between the lines here, the substrate's included, that compare with one. A shift is this line less the other, so that a positive one is a higher binding energy. Its initial-state part is the change in the depth of the shell's Kohn–Sham level without a hole, and its final-state part is the rest, which is negative where the hole is better screened. Satellites, multiplets and vibrations are left out.", "method": "Plane-wave PAW DFT in VASP 6.6.1, in r²SCAN, HSE06 and PBEsol, all on that one structure, with a cutoff of 450 eV, real-space projectors, Gaussian smearing of 0.05 eV, the Γ point, and the Coulomb kernel cut off across the vacuum. The PAW files are O, Si_GW, H, C and Hf_sv_GW. Each energy is the difference of two self-consistent total energies, with and without the hole (ΔSCF). The hole is spherical and has no spin, and the rest of the core is frozen. The runs have no spin. The electron leaves the slab. Our own classical correction turns the thin slab, with a hole in every cell, into a thick solid with one hole. It treats the hole as a charge in a layered dielectric (after Komsa and Pasquarello, Phys. Rev. Lett. 110, 095505, 2013), whose permittivity is the slab's own answer to a field in r²SCAN. With a hole the bands' fillings are held, with few or no empty bands, so VASP's warnings of too few bands and of their order are expected. The energy is minimised until a step gains under 3 meV, or for at most 16 steps (twice, if those still gain over 30), in PBEsol from the ground state's orbitals, and then in each other functional from the last one's. That aims at the state which grows out of the ground state, though where the hole pulls an empty level down, electrons can drift into it. Charges are Bader's, from critic2, and count the hole's own. They're only a rough guide to a shift, since a hole makes its atom's basin swell, and the border between two atoms of one element moves easily. So a species' gain of Bader electrons overstates what the hole draws from the slab, most of all where its atom is bonded to the surface. A bond here is a distance within about 0.4 Å of the sum of two covalent radii.", "scale": "The calculation gives only differences, so each functional is made to match one measured line of each element, which no shift depends on: Hf 4f7/2 at 14.2 eV from the Fermi level in hafnium (as given by the X-Ray Data Booklet), with HSE06 made to match r²SCAN on HfCl4 gas instead; O 1s at 539.9 eV in H2O gas (as given by Ozaki et al., 2016); C 1s at 290.84 eV in CH4 gas (as given by Wang and Chong, 2025); Si 2p3/2 at 107.1 eV in SiH4 gas (our estimate from the 107.3 eV that Ozaki et al., 2016 give for Si 2p, which we take for the doublet's centre). ", "known_errors": "Our lab check was on OH, water and small molecules on oxides, half of them on TiO₂. r²SCAN missed 14 measured shifts between two lines of one element in one sample by 0.30 eV on average, or 11% of their mean size (HSE06 by 0.31 eV and PBEsol by 0.29 eV), and by 1.1 at most, and had the right sign in 14 of the 14 of 0.2 eV or more. It missed 4 distances between lines of unlike elements by 0.34 eV on average, or 0.16% (HSE06 by 0.26 eV and PBEsol by 0.53 eV), and by 0.5 at most. That met our own marks. It had no case like this one, with such a species on this sort of substrate, so these values' errors may be larger. A transition metal's own line in a compound is less sure: r²SCAN missed 6 measured shifts of Ti, Cr, Fe and Co between gases by 0.45 eV on average, or 18% (HSE06 by 0.30 eV). The scale of Hf is set in a metallic crystal, and carries over to other materials less well. On such scales r²SCAN's binding energies of gases were off from measurements by -0.1 to +0.1 eV for Sn, -1.2 to -0.3 eV for Ti, -1.1 to -0.3 eV for Cr, +0.3 to +0.4 eV for Fe and +0.2 to +0.9 eV for Co (at most 0.3%), and no other element was tested. A distance between such a line and another element's has that error too, and shifts between like compounds should be surer. On the molecules by which we chose the PAW files, r²SCAN's shifts differed on average from those of all-electron PySCF, whose whole core relaxes, by 0.04 eV for Hf (2%; 3 molecules; 0.25 eV in the final-state part alone), 0.03 eV for O (2%; 8 molecules; 0.05 eV in the final-state part alone), 0.05 eV for C (1%; 10 molecules; 0.03 eV in the final-state part alone) and 0.18 eV for Si (7%; 6 molecules; 0.11 eV in the final-state part alone). In tests on a few insulators and semiconductors, a line moved by 0.03 eV on average and 0.16 at most with the holes twice as far apart, at the same coverage (21 holes, in PBEsol); by 0.03 eV on average and 0.10 at most with a thicker slab (9 holes, in PBEsol); by 0.01 eV on average and 0.08 at most with a finer k-mesh (15 holes, in PBEsol); by 0.03 eV on average and 0.13 at most with a cutoff of 600 eV and exact projectors (9 holes, in r²SCAN). Between our thin slabs of one compound, the distance of the substrate's own lines from each other varies by up to about 0.4 eV (0.7 in SrTiO₃). No shift of a surface species from a free molecule was checked against measurements, and such a one also has the error of the face's vacuum level. The lines are for this coverage, and include the field of the species in the other cells. In three PBEsol tests outside metals, a quarter of the coverage moved a line by 0.14 to 0.37 eV, or 14 to 27% of the species' change to the vacuum level. A line also depends on its structure: bonds 0.02 Å shorter moved one molecule's Hf 4f by 0.22 eV.", "substrate": {"about": "Its own lines are of a hole on one atom near the clean slab's middle, which is only 5 Å under its outermost atoms, moved by their initial-state shifts to the mean of that element's atoms there.", "binding_energy_eV": {"Si 2p3/2": {"r²SCAN": 108.09, "HSE06": 108.1, "PBEsol": 107.83}, "O 1s": {"r²SCAN": 537.34, "HSE06": 537.28, "PBEsol": 537.31}}, "standard_deviation_of_those_atoms'_levels_in_r²SCAN_eV": {"Si": 0.22, "O": 0.18}, "electronic_permittivity_in_the_slab's_middle_in_r²SCAN": 2.3, "change_of_the_vacuum_level_from_the_clean_face's_in_r²SCAN_eV": -0.54}, "lines": [{"line": "Hf 4f7/2", "atom": "Hf1", "which_is": "Hf in Hf(OMe)4, bonded to 4 O, and to O of the surface", "atoms_like_it_with_itself": 1, "bond_lengths_ang": {"O": [1.91, 1.92, 1.92, 2.14], "surface O": [2.2]}, "height_over_the_clean_face's_outermost_heavy_atom_ang": -1.0, "binding_energy_eV": {"r²SCAN": 21.47, "HSE06": 21.5, "PBEsol": 21.07}, "shifts": [{"from": "free Hf(OMe)4's Hf bonded to 4 O", "eV": {"r²SCAN": -0.06, "HSE06": -0.05, "PBEsol": -0.13}, "initial-state_part_in_r²SCAN_eV": 0.81, "final-state_part_in_r²SCAN_eV": -0.87}], "in_r²SCAN": {"bader_charge_without_and_with_the_hole_e": [2.57, 2.71], "species'_gain_of_bader_electrons_with_the_hole": 0.17, "correction_for_the_hole's_images_already_included_eV": 2.27}}, {"line": "O 1s", "atom": "O2", "which_is": "O in Hf(OMe)4, bonded to C and Hf, and to Si of the surface", "atoms_like_it_with_itself": 1, "bond_lengths_ang": {"C": [1.43], "Hf": [2.14], "surface Si": [1.8]}, "height_over_the_clean_face's_outermost_heavy_atom_ang": -1.9, "binding_energy_eV": {"r²SCAN": 537.8, "HSE06": 537.8, "PBEsol": 537.83}, "shifts": [{"from": "the substrate's own line", "eV": {"r²SCAN": 0.47, "HSE06": 0.52, "PBEsol": 0.52}, "initial-state_part_in_r²SCAN_eV": 0.83, "final-state_part_in_r²SCAN_eV": -0.36}, {"from": "free Hf(OMe)4's O bonded to C and Hf", "eV": {"r²SCAN": 0.91, "HSE06": 0.93, "PBEsol": 0.82}, "initial-state_part_in_r²SCAN_eV": 1.67, "final-state_part_in_r²SCAN_eV": -0.76}], "in_r²SCAN": {"bader_charge_without_and_with_the_hole_e": [-1.34, -0.79], "species'_gain_of_bader_electrons_with_the_hole": 0.16, "correction_for_the_hole's_images_already_included_eV": 2.2}}, {"line": "C 1s", "atom": "C3", "which_is": "C in Hf(OMe)4, bonded to 3 H and O", "atoms_like_it_with_itself": 2, "bond_lengths_ang": {"H": [1.09, 1.09, 1.09], "O": [1.42]}, "height_over_the_clean_face's_outermost_heavy_atom_ang": -3.0, "binding_energy_eV": {"r²SCAN": 290.76, "HSE06": 290.76, "PBEsol": 290.62}, "shifts": [{"from": "free Hf(OMe)4's C bonded to 3 H and O", "eV": {"r²SCAN": -1.22, "HSE06": -1.25, "PBEsol": -1.31}, "initial-state_part_in_r²SCAN_eV": 0.02, "final-state_part_in_r²SCAN_eV": -1.24}], "in_r²SCAN": {"bader_charge_without_and_with_the_hole_e": [0.57, -0.56], "species'_gain_of_bader_electrons_with_the_hole": 0.1, "range_of_the_like_atoms'_initial-state_shifts_from_this_one_eV": [0.0, 0.22], "correction_for_the_hole's_images_already_included_eV": 2.15}}, {"line": "C 1s", "atom": "C4", "which_is": "C in Hf(OMe)4, bonded to 3 H and O", "atoms_like_it_with_itself": 2, "bond_lengths_ang": {"H": [1.09, 1.09, 1.09], "O": [1.43]}, "height_over_the_clean_face's_outermost_heavy_atom_ang": -1.6, "binding_energy_eV": {"r²SCAN": 291.6, "HSE06": 291.64, "PBEsol": 291.47}, "shifts": [{"from": "free Hf(OMe)4's C bonded to 3 H and O", "eV": {"r²SCAN": -0.37, "HSE06": -0.36, "PBEsol": -0.47}, "initial-state_part_in_r²SCAN_eV": 0.65, "final-state_part_in_r²SCAN_eV": -1.02}], "in_r²SCAN": {"bader_charge_without_and_with_the_hole_e": [0.44, -0.61], "species'_gain_of_bader_electrons_with_the_hole": 0.12, "correction_for_the_hole's_images_already_included_eV": 2.2}}, {"line": "O 1s", "atom": "O5", "which_is": "O in Hf(OMe)4, bonded to C and Hf", "atoms_like_it_with_itself": 3, "bond_lengths_ang": {"C": [1.4], "Hf": [1.91]}, "height_over_the_clean_face's_outermost_heavy_atom_ang": 0.0, "binding_energy_eV": {"r²SCAN": 536.48, "HSE06": 536.45, "PBEsol": 536.54}, "shifts": [{"from": "the substrate's own line", "eV": {"r²SCAN": -0.85, "HSE06": -0.83, "PBEsol": -0.76}, "initial-state_part_in_r²SCAN_eV": -0.35, "final-state_part_in_r²SCAN_eV": -0.5}, {"from": "free Hf(OMe)4's O bonded to C and Hf", "eV": {"r²SCAN": -0.4, "HSE06": -0.43, "PBEsol": -0.46}, "initial-state_part_in_r²SCAN_eV": 0.48, "final-state_part_in_r²SCAN_eV": -0.88}], "in_r²SCAN": {"bader_charge_without_and_with_the_hole_e": [-1.23, -0.7], "species'_gain_of_bader_electrons_with_the_hole": 0.1, "range_of_the_like_atoms'_initial-state_shifts_from_this_one_eV": [-0.12, 0.16], "correction_for_the_hole's_images_already_included_eV": 2.33}}, {"line": "Si 2p3/2", "atom": "Si6", "which_is": "surface Si bonded to 4 O, and to O of the species", "atoms_like_it_with_itself": 1, "bond_lengths_ang": {"O": [1.64, 1.67, 1.69, 1.82], "species O": [1.8]}, "height_over_the_clean_face's_outermost_heavy_atom_ang": -3.3, "binding_energy_eV": {"r²SCAN": 108.38, "HSE06": 108.44, "PBEsol": 108.08}, "shifts": [{"from": "the substrate's own line", "eV": {"r²SCAN": 0.29, "HSE06": 0.33, "PBEsol": 0.25}, "initial-state_part_in_r²SCAN_eV": 0.57, "final-state_part_in_r²SCAN_eV": -0.28}], "in_r²SCAN": {"bader_charge_without_and_with_the_hole_e": [3.24, 3.41], "correction_for_the_hole's_images_already_included_eV": 2.14}}, {"line": "O 1s", "atom": "O7", "which_is": "surface O bonded to 2 Si, and to Hf of the species", "atoms_like_it_with_itself": 1, "bond_lengths_ang": {"Si": [1.65, 1.82], "species Hf": [2.2]}, "height_over_the_clean_face's_outermost_heavy_atom_ang": -2.4, "binding_energy_eV": {"r²SCAN": 537.23, "HSE06": 537.23, "PBEsol": 537.21}, "shifts": [{"from": "the substrate's own line", "eV": {"r²SCAN": -0.11, "HSE06": -0.04, "PBEsol": -0.09}, "initial-state_part_in_r²SCAN_eV": 0.28, "final-state_part_in_r²SCAN_eV": -0.39}], "in_r²SCAN": {"bader_charge_without_and_with_the_hole_e": [-1.58, -0.92], "correction_for_the_hole's_images_already_included_eV": 2.17}}], "agreement_of_the_functionals": {"shifts_whose_sign_they_agree_on": 7, "shifts_whose_sign_they_disagree_on": 0, "other_shifts_within_0.1_eV_of_zero_in_one_or_more": 2, "their_mean_span": "0.08 eV, or 16% of the shifts' mean size"}, "clean_face's_top_atoms'_binding_energies_in_r²SCAN_eV": ["C bonded to 3 H and Si, 0.7 Å deep: 289.31", "Si bonded to 3 O and C, 1.6 Å deep: 107.43", "O bonded to 2 Si, 1.6 Å deep: 537.11", "Si bonded to 2 O and 2 C, 1.8 Å deep: 106.66", "Si bonded to 4 O, 2.1 Å deep: 108.08"], "structure": {"about": "In Å, with z along the outward normal. The atoms with lines are numbered, and the rest of the species and the slab's nearest atoms follow.", "cell_ang": [[12.048, 0.0, 0.0], [-0.184, 12.041, 0.0], [0.0, 0.0, 23.0]], "atoms": ["Hf1 0.00 0.00 0.00", "O2 -1.39 -1.35 -0.90", "C3 1.53 -1.54 -1.99", "C4 -1.53 -2.75 -0.63", "O5 0.33 1.63 0.95", "Si6 -2.15 -0.53 -2.32", "O7 -1.45 0.89 -1.40", "O 1.37 -0.30 -1.31", "H 1.69 -2.35 -1.27", "H 0.65 -1.78 -2.60", "H 2.39 -1.49 -2.65", "C 0.46 -2.06 2.54", "O 0.27 -1.31 1.38", "H 1.49 -1.95 2.90", "H -0.21 -1.72 3.34", "H 0.27 -3.12 2.36", "H -0.81 -3.32 -1.22", "H -2.54 -3.08 -0.88", "H -1.34 -2.89 0.43", "C 0.33 2.62 1.94", "H -0.41 3.39 1.71", "H 0.10 2.17 2.92", "H 1.31 3.09 1.99", "O -3.67 -0.33 -1.72", "Si -2.43 2.18 -1.07", "O -2.02 -1.98 -3.12", "O -1.93 0.39 -3.72", "O 4.54 -0.44 -2.34", "O 3.52 -3.82 -1.94", "H -3.83 -1.94 0.89", "H 3.01 -1.07 0.42", "O -3.41 1.63 0.10", "O -1.42 3.38 -0.72", "H 2.57 -3.33 0.95", "O -1.69 -4.60 -3.34", "O 0.69 0.49 -3.96", "O 1.01 4.16 -0.54", "H -5.12 -2.15 -1.30", "O -3.40 2.72 -2.23", "H 3.75 3.54 0.67", "H 3.39 0.65 0.43", "O 0.41 2.71 -2.61", "Si 4.19 0.58 -3.52", "H -4.23 -4.68 0.89", "O 2.93 1.51 -3.00", "H -2.88 -0.64 1.59", "H -3.10 -5.83 0.15"]}, "run_times": ["the ground state of a slab in VASP, in PBEsol and then r²SCAN and then HSE06, with its answer to a field (134 atoms): 851 s on 16 vCPUs (Intel Xeon).", "a core hole of a slab in VASP, in PBEsol and then r²SCAN and then HSE06, 7 runs (134 atoms): 538 to 822 s each on 16 vCPUs (AMD EPYC, Intel Xeon)."]}